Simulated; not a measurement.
{"formula": "SmCr2B6", "space_group": "Immm", "property": "Bader charges", "method": {"name": "r²SCAN, with Bader's analysis of the density", "program": "our DFT code", "known_error": "In our tests on ten compounds of lanthanides with 4f in the core, our DFT code's charge on the lanthanide was 0.03 to 0.08 e higher than VASP's, and no other element's differed by more."}, "notes": ["Sites are numbered by element in the order of the structure's list, and are given only where an element's atoms differ by 0.05 e or more.", "A Bader charge is not an oxidation state: in a salt it's usually smaller, and in an alloy it also counts how the atoms share the space.", "Our own script averages the atoms' charges, and gives any maximum of the density on a bond between two like atoms of a non-metal or metalloid to those atoms.", "Electrons between the atoms, as in an electride, count as an atom's unless the density has a maximum there.", "The remaining notes are on the crystal's structure and ground state.", "Sm is calculated as trivalent, with its 4f electrons held in the core, so their moment and levels are left out. Its PAW file is pslibrary's, regenerated with an added f projector that was set by agreement with VASP.", "r²SCAN puts the magnetic metals Cr, Fe and Co too low in energy beside many of their compounds, so one that has been made can seem unstable, most of all where that element is among its competing phases.", "r²SCAN can give a metal moments that are too large, or that the real one lacks, and can choose the wrong order."], "structure": {"cell": {"a": 3.101, "b": 6.564, "c": 8.288}, "sites": [["Sm", "2a", 0, 0, 0], ["Cr", "4j", 0.5, 0, 0.3454], ["B", "4h", 0, 0.14, 0.5], ["B", "8l", 0, 0.2357, 0.3029]], "relaxed_in": "r²SCAN", "starting_structure": "a calculated one from the Materials Project"}, "values": {"mean_charges_e": {"Sm": 1.56, "Cr": 0.96, "B": -0.58}, "charges_of_unlike_sites_e": {"B1": -0.63, "B2": -0.55}, "mean_basin_volumes_Å3": {"Sm": 15.6, "Cr": 8.7, "B": 8.6}}, "ground_state": {"method": "r²SCAN", "program": "our DFT code", "energy_above_hull_meV_per_atom": 13, "magnetic_order_without_4f_moments": "antiferromagnetic"}, "run_times": {"this_property": ["Our DFT code, r²SCAN single point with Bader charges (18 atoms, 504 k-points, spin-polarised): 58 s on 16 vCPUs (AMD EPYC)."]}}